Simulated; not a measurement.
{"case": "O as an interstitial at the interface of Ge on Si₀.₂₅Ge₀.₇₅(001)", "method": "The results below are calculated by density functional theory, and not measured. Each follows the name of its functional. The learned potential PET-MAD relaxed 169 starting structures. From its lowest, the roomiest holes and displacements of the best, r²SCAN in our DFT code (PAW, 500 eV, Gaussian smearing of 0.1 eV) relaxed 26 to 0.02 eV/Å on a shifted 3×3 k-mesh, and gave the listed sites' values on 7×7. The cell keeps the clean superlattice's size. HSE06, also in our DFT code, ran on the whole cell at r²SCAN's structures. Its value is its difference from r²SCAN on 2×2, added to r²SCAN's. Taking that on 2×2 with another shift instead moves the energies and shifts that are given by up to 0.01 eV. Band edges are the bulk crystal's in the same functional, placed in the cell by the potential at its atoms. For the lower density, only each region's lowest site, and any undistorted rival of a distorted one, were relaxed again by r²SCAN in a wider cell, with spin where they had it and values on 4×4. The meshes leave a change of under about 0.03 eV between the densities unresolved. A site has spin only where a moment is given. Nothing has spin–orbit coupling.", "check_against_measurements": "Eight partition energies, of B, P and As between Si or Ge and SiGe and of Be and Zn at junctions on GaAs and InP, were compared with values worked out from measured concentrations, after scaling to the measured alloy where that differed. r²SCAN had the preferred side right in all eight and missed them by 0.05 eV (root mean square), and HSE06 by 0.07 eV, against 0.12 eV for guessing no preference. Arsenic was tested only against Ge, and the values on Si are means over two ordered alloys, of which that with 25% Ge gave P no preference. No measurement tested the segregation energies to the interface itself, the shifts, the offsets, any interstitial, any other dopant or host, or any other sort of junction.", "numerical_checks": "In 13 cases at such junctions, r²SCAN single points in VASP came within 0.02 eV of our DFT code's for one segregation energy each and any shift, and a finer k-mesh moved those by up to 0.02 eV. A longer search found no lower site for that energy. In eight more, with Li, Na, Cu, Br, Tl, Pb, Sc and Cd, r²SCAN in VASP came within 0.03 eV.", "limits": "This is one ordered interface at 0 K, with one dopant atom in each cell. It has no steps, dislocations, vacancies, clusters or second phases, which can dominate a real sample, and nothing tests whether so much of the dopant would dissolve.", "interface": "Calculated figures here are r²SCAN's, unless another method is named. The cell is a coherent (001) superlattice of 28 Å of Si₀.₂₅Ge₀.₇₅ and 29 Å of Ge, in the diamond structure, at r²SCAN's lattice constant of Si₀.₂₅Ge₀.₇₅ (a = 5.610 Å). The Ge is compressed by 1.2% in the plane. The Si₀.₂₅Ge₀.₇₅ is an ordered stand-in for the random alloy, in which every atom has one Si and three Ge neighbours. Its planes come in pairs, alternately of pure Ge and half Si, and it ends at both faces in one plane of pure Ge. The atoms and the period were relaxed in r²SCAN from the ideal lattice's sites. No intermixed or stepped interface was tried, and there are no dislocations.", "definitions": "The segregation energy is that of the cell with O on the lowest site found at the interface, less that with it on the lowest found in one side's interior, both as an interstitial. It is negative where the dopant prefers the interface, which reaches from about 2.8 Å under the boundary to 2.9 Å over it. The boundary is the height at which Si₀.₂₅Ge₀.₇₅, below, meets Ge. The energies in sites count from that lowest site at the interface. Every cell is neutral and has one dopant, so in an interior too the dopants form a sheet. Its carriers can pass to the other side, 1 to 2 nm away, so that reference isn't a bulk crystal's at a set Fermi level. The shift is the rise that the dopant gives to the bands of Ge against those of Si₀.₂₅Ge₀.₇₅, from the electrostatic potential at each side's deep atoms, followed along its slope to the boundary. Only one of the cell's two interfaces is doped. An offset is the edge of Ge less that of Si₀.₂₅Ge₀.₇₅. O was also tried in place of Ge or Si, with DFT only where the potential put that near the lowest. Sites that replace different atoms are compared at the chemical potentials that the crystals SiGe₃ and Ge set.", "warnings": ["The alloy is one ordered arrangement. In r²SCAN two such alloys on Si departed from a steady trend with Ge by about 0.1 eV in the conduction offset and 0.06 eV in donors' energies, so smaller values needn't have a random alloy's sign."], "dopant_density_in_1e14_per_cm2": 1.59, "segregation_energy_eV": {"from the interior of Si₀.₂₅Ge₀.₇₅": {"r2SCAN": 0.02, "HSE06": 0.02}, "from the interior of Ge": {"r2SCAN": -1.79, "HSE06": -1.8}}, "band_offset_shift_eV": {"r2SCAN": -0.05, "HSE06": -0.06}, "lowest_site_at_the_interface": {"relaxed_in": "r2SCAN", "place": "the interface", "sort": "as an interstitial", "height_over_the_boundary_A": -3.2, "neighbours": "2 Si at 1.62 Å"}, "partition_energy_eV": {"inside Ge less inside Si₀.₂₅Ge₀.₇₅": {"r2SCAN": 1.81, "HSE06": 1.83}}, "band_offsets_eV": {"r2SCAN": {"clean": {"valence": 0.2, "conduction": 0.07}, "doped": {"valence": 0.15, "conduction": 0.02}}, "HSE06": {"clean": {"valence": 0.21, "conduction": 0.06}, "doped": {"valence": 0.15, "conduction": 0.0}}}, "at_a_lower_density_in_r2SCAN": {"dopant_density_in_1e14_per_cm2": 0.79, "segregation_energy_eV": {"from the interior of Si₀.₂₅Ge₀.₇₅": 0.03, "from the interior of Ge": -1.87}, "band_offset_shift_eV": -0.01, "neighbours_at_the_interface": "2 Si at 1.61 Å"}, "sites": [{"relaxed_in": "r2SCAN", "place": "the interior of Si₀.₂₅Ge₀.₇₅", "sort": "as an interstitial", "height_over_the_boundary_A": -14.3, "neighbours": "2 Si at 1.62 Å", "counts_as_the_interface": false, "energy_eV": {"r2SCAN": -0.02, "HSE06": -0.02}}, {"relaxed_in": "r2SCAN", "place": "the interface", "sort": "as an interstitial", "height_over_the_boundary_A": -3.2, "neighbours": "2 Si at 1.62 Å", "counts_as_the_interface": true, "energy_eV": {"r2SCAN": 0.0, "HSE06": 0.0}, "band_offset_shift_eV": {"r2SCAN": -0.05, "HSE06": -0.06}}, {"relaxed_in": "r2SCAN", "place": "the interface", "sort": "as an interstitial", "height_over_the_boundary_A": -2.3, "neighbours": "1 Si at 1.61 Å and 1 Ge at 1.79 Å", "counts_as_the_interface": true, "energy_eV": {"r2SCAN": 0.85}, "band_offset_shift_eV": {"r2SCAN": 0.12}}, {"relaxed_in": "r2SCAN", "place": "the interface", "sort": "as an interstitial", "height_over_the_boundary_A": -1.9, "neighbours": "1 Si at 1.61 Å and 1 Ge at 1.79 Å", "counts_as_the_interface": true, "energy_eV": {"r2SCAN": 0.86}, "band_offset_shift_eV": {"r2SCAN": -0.12}}, {"relaxed_in": "r2SCAN", "place": "the interface", "sort": "as an interstitial", "height_over_the_boundary_A": -0.4, "neighbours": "1 Si at 1.78 Å and 2 Ge at 2.01 to 2.02 Å", "counts_as_the_interface": true, "energy_eV": {"r2SCAN": 3.55}, "band_offset_shift_eV": {"r2SCAN": null}}, {"relaxed_in": "r2SCAN", "place": "the interior of Ge", "sort": "as an interstitial", "height_over_the_boundary_A": 12.2, "neighbours": "2 Ge at 1.77 to 1.78 Å", "counts_as_the_interface": false, "energy_eV": {"r2SCAN": 1.79}}, {"relaxed_in": "r2SCAN", "place": "the interior of Ge", "sort": "as an interstitial", "height_over_the_boundary_A": 13.7, "neighbours": "2 Ge at 1.77 to 1.78 Å", "counts_as_the_interface": false, "energy_eV": {"r2SCAN": 1.79, "HSE06": 1.8}}], "change_in_an_electrons_potential_energy": {"about": "In r²SCAN, with the dopant on that lowest site: the median over the other atoms in slices of 4 Å, against the deep atoms of Si₀.₂₅Ge₀.₇₅.", "height_over_the_boundary_A": [-26, -22, -18, -14, -11, -6, -2, 2, 6, 10, 14, 18, 22, 26], "eV": [-0.01, -0.01, -0.01, 0.0, 0.0, -0.01, -0.04, -0.04, -0.03, -0.03, -0.02, -0.02, -0.02, -0.02]}, "why_null": ["For a shift in sites: the doped cell has a partly filled band or bent bands, so that the shift depends on where it's read."], "structures": {"about": "Cartesian positions in Å, both relaxed in r²SCAN. The doped one has the lowest site at the interface, and began from PET-MAD's relaxed structure. Atoms count from 1.", "cell": [[7.9337, 0.0, 0.0], [0.0, 7.9337, 0.0], [0.0, 0.0, 56.6369]], "boundary_z": 28.04, "clean": ["Ge 3.970 2.015 0.713", "Ge 0.004 5.982 0.713", "Ge 3.971 5.920 0.713", "Ge 0.004 1.953 0.713", "Si 0.030 0.001 2.122", "Si 3.997 3.967 2.122", "Ge 3.938 0.001 2.108", "Ge -0.028 3.967 2.108", "Si 1.968 0.000 3.495", "Si 5.935 3.967 3.495", "Ge 5.970 0.001 3.479", "Ge 2.004 3.967 3.479", "Ge 1.986 1.965 4.889", "Ge 5.952 5.932 4.889", "Ge 1.985 5.969 4.889", "Ge 5.952 2.003 4.889", "Ge 3.969 2.007 6.322", "Ge 0.002 5.974 6.322", "Ge 3.969 5.927 6.322", "Ge 0.002 1.960 6.322", "Si 0.023 0.000 7.724", "Si 3.990 3.967 7.724", "Ge 3.944 0.000 7.723", "Ge -0.023 3.967 7.723", "Si 1.964 0.000 9.097", "Si 5.931 3.967 9.097", "Ge 5.973 0.000 9.094", "Ge 2.006 3.967 9.094", "Ge 1.984 1.962 10.497", "Ge 5.951 5.929 10.497", "Ge 1.984 5.972 10.497", "Ge 5.950 2.005 10.497", "Ge 3.967 2.005 11.931", "Ge 0.001 5.972 11.931", "Ge 3.967 5.928 11.930", "Ge 0.000 1.961 11.930", "Si 0.020 0.000 13.332", "Si 3.988 3.967 13.331", "Ge 3.945 0.000 13.333", "Ge -0.022 3.967 13.333", "Si 1.962 0.000 14.704", "Si 5.929 3.967 14.705", "Ge 5.972 -0.001 14.704", "Ge 2.006 3.966 14.704", "Ge 1.983 1.961 16.106", "Ge 5.949 5.928 16.106", "Ge 1.982 5.972 16.105", "Ge 5.949 2.005 16.106", "Ge 3.966 2.004 17.539", "Ge -0.001 5.971 17.539", "Ge 3.966 5.928 17.539", "Ge -0.001 1.961 17.539", "Si 0.019 0.000 18.939", "Si 3.986 3.966 18.939", "Ge 3.944 -0.001 18.942", "Ge -0.023 3.966 18.942", "Si 1.960 -0.001 20.312", "Si 5.927 3.966 20.312", "Ge 5.972 -0.001 20.313", "Ge 2.005 3.966 20.313", "Ge 1.981 1.960 21.714", "Ge 5.948 5.926 21.714", "Ge 1.981 5.973 21.714", "Ge 5.948 2.006 21.714", "Ge 3.964 2.002 23.147", "Ge -0.003 5.969 23.147", "Ge 3.964 5.931 23.147", "Ge -0.003 1.964 23.147", "Si 0.015 0.000 24.541", "Si 3.982 3.966 24.541", "Ge 3.946 -0.001 24.557", "Ge -0.021 3.966 24.557", "Si 1.952 -0.001 25.914", "Si 5.919 3.966 25.914", "Ge 5.978 -0.001 25.928", "Ge 2.011 3.966 25.929", "Ge 1.978 1.952 27.324", "Ge 5.945 5.919 27.324", "Ge 1.978 5.980 27.323", "Ge 5.945 2.013 27.323", "Ge 3.962 1.975 28.755", "Ge -0.005 5.942 28.755", "Ge 3.962 5.959 28.755", "Ge -0.005 1.992 28.755", "Ge -0.013 0.000 30.176", "Ge 3.954 3.967 30.176", "Ge 3.972 0.000 30.192", "Ge 0.005 3.967 30.192", "Ge 1.976 0.000 31.605", "Ge 5.943 3.967 31.606", "Ge 5.951 0.000 31.622", "Ge 1.984 3.967 31.621", "Ge 1.980 1.980 33.043", "Ge 5.947 5.946 33.044", "Ge 1.980 5.954 33.043", "Ge 5.947 1.987 33.043", "Ge 3.964 1.982 34.473", "Ge -0.003 5.949 34.473", "Ge 3.964 5.952 34.473", "Ge -0.003 1.985 34.473", "Ge -0.004 0.001 35.902", "Ge 3.963 3.967 35.901", "Ge 3.966 0.000 35.904", "Ge -0.001 3.967 35.904", "Ge 1.981 0.000 37.332", "Ge 5.948 3.967 37.331", "Ge 5.949 0.000 37.334", "Ge 1.982 3.967 37.334", "Ge 1.982 1.983 38.762", "Ge 5.948 5.950 38.762", "Ge 1.981 5.951 38.762", "Ge 5.948 1.984 38.762", "Ge 3.965 1.984 40.192", "Ge -0.002 5.950 40.192", "Ge 3.965 5.951 40.192", "Ge -0.002 1.984 40.192", "Ge -0.001 0.000 41.621", "Ge 3.966 3.967 41.622", "Ge 3.966 0.000 41.622", "Ge -0.001 3.967 41.622", "Ge 1.983 0.001 43.051", "Ge 5.950 3.967 43.052", "Ge 5.950 0.001 43.051", "Ge 1.983 3.968 43.051", "Ge 1.983 1.985 44.481", "Ge 5.950 5.951 44.481", "Ge 1.983 5.951 44.481", "Ge 5.950 1.984 44.481", "Ge 3.966 1.984 45.911", "Ge 0.000 5.951 45.911", "Ge 3.966 5.950 45.911", "Ge 0.000 1.983 45.911", "Ge 0.001 0.000 47.342", "Ge 3.968 3.967 47.342", "Ge 3.966 0.001 47.340", "Ge 0.000 3.967 47.340", "Ge 1.985 0.001 48.772", "Ge 5.952 3.968 48.772", "Ge 5.949 0.001 48.769", "Ge 1.983 3.968 48.769", "Ge 1.984 1.986 50.200", "Ge 5.951 5.953 50.200", "Ge 1.985 5.950 50.200", "Ge 5.951 1.983 50.200", "Ge 3.968 1.988 51.630", "Ge 0.001 5.955 51.630", "Ge 3.968 5.947 51.630", "Ge 0.001 1.980 51.630", "Ge 0.006 0.001 53.068", "Ge 3.972 3.967 53.068", "Ge 3.965 0.000 53.051", "Ge -0.002 3.968 53.052", "Ge 1.995 0.001 54.497", "Ge 5.961 3.967 54.498", "Ge 5.944 0.001 54.481", "Ge 1.976 3.968 54.481", "Ge 1.987 1.993 55.918", "Ge 5.954 5.960 55.918", "Ge 1.987 5.942 55.918", "Ge 5.954 1.975 55.918"], "doped": ["Ge 3.917 2.030 0.709", "Ge -0.051 5.997 0.708", "Ge 3.917 5.936 0.709", "Ge -0.051 1.969 0.708", "Si -0.031 0.016 2.114", "Si 3.936 3.983 2.115", "Ge 3.877 0.016 2.101", "Ge -0.090 3.983 2.100", "Si 1.903 0.016 3.484", "Si 5.871 3.983 3.485", "Ge 5.907 0.016 3.469", "Ge 1.939 3.983 3.469", "Ge 1.913 1.981 4.875", "Ge 5.880 5.948 4.876", "Ge 1.913 5.985 4.875", "Ge 5.880 2.018 4.876", "Ge 3.893 2.022 6.305", "Ge -0.072 5.990 6.307", "Ge 3.893 5.944 6.305", "Ge -0.072 1.976 6.307", "Si -0.059 0.016 7.706", "Si 3.906 3.983 7.703", "Ge 3.862 0.016 7.703", "Ge -0.103 3.983 7.704", "Si 1.880 0.016 9.077", "Si 5.845 3.983 9.071", "Ge 5.887 0.016 9.071", "Ge 1.923 3.983 9.073", "Ge 1.893 1.978 10.474", "Ge 5.857 5.943 10.469", "Ge 1.893 5.987 10.474", "Ge 5.856 2.022 10.469", "Ge 3.875 2.022 11.905", "Ge -0.098 5.986 11.898", "Ge 3.875 5.943 11.905", "Ge -0.098 1.979 11.898", "Si -0.088 0.016 13.290", "Si 3.888 3.982 13.305", "Ge 3.847 0.016 13.305", "Ge -0.127 3.982 13.300", "Si 1.849 0.016 14.654", "Si 5.828 3.982 14.678", "Ge 5.873 0.015 14.677", "Ge 1.898 3.982 14.667", "Ge 1.862 1.969 16.055", "Ge 5.843 5.943 16.080", "Ge 1.862 5.996 16.055", "Ge 5.843 2.021 16.080", "Ge 3.837 2.009 17.482", "Ge -0.104 5.987 17.512", "Ge 3.837 5.955 17.482", "Ge -0.104 1.977 17.512", "Si -0.088 0.015 18.915", "Si 3.828 3.982 18.851", "Ge 3.821 0.015 18.899", "Ge -0.121 3.982 18.918", "Si 1.853 0.015 20.294", "Si 5.762 3.982 20.184", "Ge 5.848 0.015 20.267", "Ge 1.909 3.982 20.314", "Ge 1.867 1.963 21.718", "Ge 5.766 5.899 21.607", "Ge 1.867 6.000 21.718", "Ge 5.765 2.066 21.606", "Ge 3.874 2.006 23.157", "Ge -0.206 5.921 23.022", "Ge 3.874 5.957 23.158", "Ge -0.207 2.043 23.021", "Si -0.268 0.016 24.264", "Si 3.947 3.981 24.539", "Ge 4.120 0.015 24.588", "Ge -0.082 3.982 24.529", "Si 2.310 0.016 26.091", "Si 5.894 3.982 25.917", "Ge 6.074 0.015 25.983", "Ge 1.984 3.982 25.922", "Ge 2.054 2.004 27.392", "Ge 5.990 5.919 27.349", "Ge 2.053 5.960 27.390", "Ge 5.989 2.045 27.349", "Ge 4.030 2.018 28.818", "Ge 0.043 5.953 28.784", "Ge 4.030 5.946 28.818", "Ge 0.043 2.011 28.784", "Ge 0.020 0.015 30.202", "Ge 4.033 3.982 30.259", "Ge 4.009 0.015 30.221", "Ge 0.053 3.982 30.227", "Ge 2.009 0.015 31.632", "Ge 6.013 3.982 31.670", "Ge 5.986 0.015 31.653", "Ge 2.030 3.982 31.659", "Ge 2.013 1.992 33.075", "Ge 5.988 5.970 33.086", "Ge 2.013 5.972 33.075", "Ge 5.988 1.994 33.086", "Ge 3.995 1.996 34.504", "Ge 0.034 5.970 34.511", "Ge 3.995 5.969 34.504", "Ge 0.034 1.995 34.511", "Ge 0.026 0.016 35.942", "Ge 3.986 3.982 35.929", "Ge 3.990 0.016 35.935", "Ge 0.024 3.982 35.933", "Ge 2.007 0.016 37.366", "Ge 5.969 3.983 37.357", "Ge 5.971 0.016 37.363", "Ge 2.004 3.983 37.362", "Ge 1.997 2.000 38.791", "Ge 5.962 5.965 38.788", "Ge 1.997 5.965 38.791", "Ge 5.962 2.001 38.788", "Ge 3.978 2.000 40.218", "Ge 0.010 5.966 40.216", "Ge 3.978 5.965 40.218", "Ge 0.010 2.000 40.216", "Ge 0.002 0.016 41.643", "Ge 3.970 3.983 41.646", "Ge 3.969 0.016 41.644", "Ge 0.002 3.983 41.644", "Ge 1.983 0.016 43.071", "Ge 5.951 3.983 43.073", "Ge 5.950 0.016 43.071", "Ge 1.983 3.983 43.072", "Ge 1.975 1.999 44.499", "Ge 5.943 5.967 44.500", "Ge 1.975 5.966 44.499", "Ge 5.943 1.999 44.500", "Ge 3.956 2.000 45.926", "Ge -0.010 5.967 45.927", "Ge 3.956 5.966 45.926", "Ge -0.010 1.999 45.927", "Ge -0.017 0.016 47.356", "Ge 3.949 3.983 47.355", "Ge 3.948 0.016 47.353", "Ge -0.019 3.983 47.352", "Ge 1.965 0.016 48.783", "Ge 5.931 3.983 48.783", "Ge 5.928 0.016 48.780", "Ge 1.961 3.983 48.780", "Ge 1.955 2.001 50.209", "Ge 5.922 5.968 50.209", "Ge 1.955 5.965 50.209", "Ge 5.922 1.998 50.209", "Ge 3.936 2.004 51.636", "Ge -0.031 5.971 51.636", "Ge 3.936 5.962 51.636", "Ge -0.031 1.996 51.636", "Ge -0.034 0.016 53.072", "Ge 3.932 3.983 53.072", "Ge 3.924 0.016 53.055", "Ge -0.043 3.983 53.055", "Ge 1.952 0.016 54.499", "Ge 5.918 3.983 54.499", "Ge 5.900 0.016 54.482", "Ge 1.934 3.983 54.482", "Ge 1.935 2.009 55.917", "Ge 5.902 5.976 55.916", "Ge 1.935 5.958 55.917", "Ge 5.902 1.991 55.916", "O 1.231 0.021 24.878"]}, "run_times": ["r²SCAN relaxation in our DFT code, 27 runs (160 to 161 atoms): 164 to 1,446 s each on 16 vCPUs (AMD EPYC).", "search of the dopant's sites with the learned potential PET-MAD (160 atoms): 395 s on 16 vCPUs (Intel Xeon).", "r²SCAN single point in our DFT code, 9 runs (160 to 161 atoms): 230 to 620 s each on 32 vCPUs (AMD EPYC).", "HSE06 single point in our DFT code, 8 runs (160 to 161 atoms): 141 to 204 s each on 32 vCPUs (AMD EPYC).", "r²SCAN single point in our DFT code, 8 runs (160 to 161 atoms): 80 to 112 s each on 16 vCPUs (AMD EPYC).", "r²SCAN relaxation in our DFT code, 4 runs (320 to 321 atoms): 189 to 801 s each on 32 vCPUs (AMD EPYC).", "r²SCAN single point in our DFT code, 4 runs (320 to 321 atoms): 336 to 785 s each on 60 vCPUs (AMD EPYC, Intel Xeon).", "r²SCAN band edges of a bulk crystal in our DFT code, 4 runs (2 to 8 atoms): 4 to 10 s each on 16 vCPUs (AMD EPYC).", "HSE06 band edges of a bulk crystal in our DFT code, 2 runs (2 to 8 atoms): 7 to 23 s each on 16 vCPUs (AMD EPYC)."]}